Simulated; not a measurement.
{"material": "amorphous SiO₂/largely crystalline HfO₂ with an oxide layer of B", "family": "dipole layers between amorphous silica and largely crystalline hafnia", "design": {"dopant": "B", "codopant": null, "share": 50}, "added_cations_1e14_per_cm2": {"B": 7.26}, "method": "Learned potentials made this structure. NEP89 quenched the two films, and PET-MAD relaxed them, and then, with every mass set to 25 u, melted the middle of the stack at 5000 K, held it at 3200 K for 4.5 ps, cooled it to 1400 K in 9 ps and then to 100 K, and relaxed it. r²SCAN at 500 eV (PAW, Γ point, dipole correction) then relaxed it for up to 12 steps, towards 0.12 eV/Å. Atoms tagged 0 stayed where the potentials put them, and those tagged 2 moved as one body. A threshold shift is the vacuum step of a blank, which is the same stack with a layer of HfO₂, less this stack's.", "check_against_measurements": "This method missed its check: for six elements, differences between mean shifts were 0.32 V off, where 0.25 was allowed and predicting no change gives 0.44. That supports a large change's direction, and not its size. The other quantities are unchecked. No measured shift was compared for B.", "limits": "There is no silicon channel, gate metal or fixed charge, and the layer was put at the interface by hand. The potentials have no explicit long-range electrostatics. PET-MAD's energies favour large dipoles more than r²SCAN's do, so it probably exaggerates differences between layers. The slab's free faces can set its gap.", "note": "This is one small glass. Its step scatters by about 0.8 V from glass to glass, so only the mean of many is a prediction. A state's shares are as the DFT code divides it among the atoms, and another division would give other shares.", "caution": "Some of these results are doubtful; see the notes after them.", "zero_of_the_shifts": "The blank only adds HfO₂ to HfO₂, which should shift nothing, yet its vacuum step lies 0.26 ± 0.05 V from that of the stack with no layer, for an unknown cause. So the zero of these shifts is unsure by about that much, and those from the blank were mostly more negative than the measured ones. This layer's mean shift is negative from the blank and positive from the stack with no layer, so the calculation doesn't show which way it moves a threshold.", "threshold_shift_of_all_cells_V": {"mean": -0.07, "standard_error": 0.08, "cells": 127, "mean_from_the_stack_with_no_layer": 0.189}, "r2SCAN": {"vacuum_step_hafnia_less_silica_eV": -0.234, "slab_gap_eV": 4.29, "highest_filled_state_shares": {"O": 0.94, "Si": 0.0, "Hf": 0.05, "B": 0.01}, "lowest_empty_state_shares": {"O": 0.69, "Si": 0.29, "Hf": 0.01, "B": 0.01}, "threshold_shift_V": -1.267, "largest_force_left_eV_per_angstrom": 0.118, "dopants": {"B": {"effective_coordination_number": 2.97, "oxygen_bond_angstrom": 1.371, "share_of_its_oxygens_on_Si": 0.29, "share_of_its_oxygens_on_Hf": 0.57}}, "Si_O_Si_bridges": 41, "oxygens_on_one_Si": 13, "O_O_bonds": 0}, "structure_from_the_learned_potentials": {"cell_angstrom": [10.5, 10.5, 29.0], "elements": "O Si O O O O Si O O O Si O O O Si O O Si O Si O Si O O O Si O Si Si O Si Si O O O O Si O O O O O Si O O O O O Si Si Si Si O O O O O O O O Si O O Si Si Si O O Si O Si O O Hf O Hf Hf Hf Hf O Hf O Hf Hf O O Hf O Hf O Hf O Hf O O Hf O O O Hf O Hf O O O O O O O O O O Hf O O O O O O O O O O O Hf Hf Hf O Hf O O Hf O O O O Hf O Hf O Hf O O O B O O B B O B O O B O O O B O B B O O O", "tags": "01010000100110100100010101110100001000111101111011010101101111101001001111221122122112121211222211111221222112212122211112221221111212111222212111111111111111111111", "positions_angstrom": [[2.121, 7.28, 5.34], [6.319, 9.099, 9.986], [10.264, 1.556, 8.075], [5.224, 1.562, 19.284], [2.691, 8.242, 7.83], [8.355, 8.876, 6.895], [4.831, 10.38, 6.224], [0.05, 10.174, 6.114], [6.712, 0.943, 12.633], [6.27, 8.581, 8.463], [0.687, 0.964, 6.852], [2.507, 8.62, 11.67], [2.809, 2.836, 12.287], [10.127, 7.461, 5.711], [1.219, 7.617, 11.469], [0.096, 8.623, 8.127], [5.405, 4.219, 6.49], [6.243, 4.926, 9.889], [1.073, 3.748, 7.68], [0.381, 2.865, 8.834], [3.674, 9.359, 5.646], [1.436, 2.326, 13.322], [3.021, 3.514, 5.817], [7.841, 8.788, 10.427], [0.8, 4.905, 5.356], [5.506, 0.935, 11.521], [9.27, 4.92, 15.58], [4.185, 0.458, 18.844], [0.868, 6.426, 5.924], [6.769, 3.384, 9.519], [1.425, 3.586, 6.105], [3.498, 0.993, 8.447], [4.831, 1.484, 5.75], [4.603, 10.494, 7.816], [6.072, 0.232, 10.18], [6.742, 6.724, 6.733], [9.913, 8.779, 6.665], [4.023, 2.496, 8.049], [3.14, 0.929, 10.041], [1.456, 2.813, 10.011], [9.03, 0.038, 11.969], [6.427, 6.322, 13.044], [6.857, 8.356, 6.977], [5.335, 5.306, 11.151], [4.293, 8.52, 13.586], [9.585, 3.635, 9.394], [7.8, 5.274, 10.409], [1.055, 6.288, 7.543], [4.405, 3.123, 12.819], [8.238, 3.672, 10.238], [1.317, 7.613, 8.433], [8.811, 8.945, 11.726], [0.813, 2.128, 5.702], [10.31, 8.424, 11.51], [2.126, 0.716, 7.594], [4.268, 0.08, 12.119], [8.527, 1.719, 14.038], [6.137, 9.443, 5.981], [5.092, 2.508, 11.454], [1.414, 7.129, 9.938], [4.035, 8.949, 12.043], [1.095, 1.272, 12.074], [8.446, 2.652, 11.496], [5.452, 5.758, 7.104], [8.335, 1.372, 12.495], [3.242, 7.932, 6.312], [4.287, 6.706, 6.497], [5.145, 8.431, 10.94], [4.372, 2.923, 6.506], [5.309, 5.519, 8.71], [2.19, 1.826, 11.004], [7.967, 8.172, 12.881], [9.372, 0.012, 18.537], [6.149, 8.267, 19.513], [2.586, 3.316, 21.639], [4.336, 4.73, 22.124], [6.599, 1.828, 14.724], [9.52, 8.373, 19.446], [4.336, 9.977, 22.138], [6.091, 5.842, 21.844], [2.339, 3.138, 19.447], [9.585, 3.312, 21.643], [0.836, 4.727, 22.124], [2.469, 8.014, 19.556], [2.063, 1.538, 14.52], [2.586, 0.59, 21.842], [9.632, 3.631, 19.375], [4.335, 8.603, 23.61], [0.896, 0.228, 18.241], [7.832, 3.355, 23.597], [0.839, 6.974, 17.226], [7.83, 7.32, 19.64], [9.587, 2.061, 23.226], [2.585, 8.564, 21.654], [4.333, 3.358, 23.595], [0.837, 9.976, 22.138], [5.993, 4.174, 17.877], [9.751, 8.051, 17.53], [4.381, 4.264, 19.993], [0.046, 5.551, 13.936], [2.995, 3.902, 17.829], [7.838, 4.728, 22.128], [0.836, 6.162, 23.655], [8.089, 1.879, 19.413], [4.337, 0.919, 23.655], [6.083, 3.318, 21.64], [6.084, 8.565, 21.655], [0.641, 7.171, 19.603], [7.646, 10.002, 19.943], [0.837, 0.918, 23.656], [0.839, 3.356, 23.595], [7.448, 6.936, 16.04], [2.587, 7.309, 23.234], [4.296, 9.673, 19.858], [7.842, 6.162, 23.658], [9.586, 0.585, 21.847], [6.088, 0.59, 21.844], [2.604, 6.508, 18.107], [4.694, 4.653, 13.231], [0.499, 2.212, 18.853], [1.914, 8.914, 17.884], [9.588, 5.84, 21.84], [9.584, 8.561, 21.653], [4.336, 6.163, 23.654], [4.258, 5.41, 18.238], [7.835, 9.975, 22.14], [6.087, 2.066, 23.225], [6.205, 8.428, 17.516], [6.313, 3.168, 19.56], [0.874, 4.417, 20.065], [2.704, 1.113, 18.95], [2.587, 2.066, 23.224], [4.549, 7.054, 19.561], [2.585, 5.842, 21.839], [2.783, 9.811, 14.913], [0.959, 6.575, 15.318], [7.132, 4.953, 16.34], [7.837, 0.916, 23.66], [9.588, 7.308, 23.234], [0.837, 8.603, 23.61], [6.088, 7.311, 23.236], [4.354, 10.457, 17.321], [7.832, 8.602, 23.611], [7.87, 4.429, 20.048], [5.32, 0.125, 16.392], [1.121, 0.383, 16.285], [5.377, 6.3, 16.721], [9.599, 4.586, 16.841], [5.54, 5.473, 12.496], [0.594, 3.616, 13.589], [8.341, 0.534, 19.268], [0.068, 5.033, 17.667], [0.867, 9.711, 20.054], [6.344, 7.339, 16.715], [6.704, 3.725, 14.949], [6.348, 1.008, 16.498], [5.175, 10.028, 15.146], [7.737, 6.806, 13.026], [4.729, 2.161, 14.028], [1.991, 0.379, 15.282], [4.05, 9.463, 14.569], [1.153, 6.393, 12.476], [8.779, 5.977, 13.165], [8.602, 3.864, 17.495]]}, "structure_after_r2SCAN": {"cell_angstrom": [10.5, 10.5, 29.0], "elements": "O Si O O O O Si O O O Si O O O Si O O Si O Si O Si O O O Si O Si Si O Si Si O O O O Si O O O O O Si O O O O O Si Si Si Si O O O O O O O O Si O O Si Si Si O O Si O Si O O Hf O Hf Hf Hf Hf O Hf O Hf Hf O O Hf O Hf O Hf O Hf O O Hf O O O Hf O Hf O O O O O O O O O O Hf O O O O O O O O O O O Hf Hf Hf O Hf O O Hf O O O O Hf O Hf O Hf O O O B O O B B O B O O B O O O B O B B O O O", "tags": "01010000100110100100010101110100001000111101111011010101101111101001001111221122122112121211222211111221222112212122211112221221111212111222212111111111111111111111", "positions_angstrom": [[2.121, 7.28, 5.34], [6.381, 8.984, 10.013], [10.264, 1.556, 8.075], [5.782, 1.024, 19.491], [2.691, 8.242, 7.83], [8.355, 8.876, 6.895], [4.831, 10.38, 6.224], [0.05, 10.174, 6.114], [6.788, 0.733, 12.67], [6.27, 8.581, 8.463], [0.687, 0.964, 6.852], [2.591, 8.433, 11.772], [2.926, 2.665, 12.359], [10.127, 7.461, 5.711], [1.284, 7.466, 11.51], [0.096, 8.623, 8.127], [5.405, 4.219, 6.49], [6.222, 4.869, 9.896], [1.073, 3.748, 7.68], [0.381, 2.865, 8.834], [3.674, 9.359, 5.646], [1.539, 2.138, 13.4], [3.021, 3.514, 5.817], [7.891, 8.592, 10.428], [0.8, 4.905, 5.356], [5.58, 0.776, 11.565], [9.692, 4.519, 15.808], [4.714, -0.056, 19.06], [0.868, 6.426, 5.924], [6.744, 3.338, 9.469], [1.425, 3.586, 6.105], [3.498, 0.993, 8.447], [4.831, 1.484, 5.75], [4.603, 10.494, 7.816], [6.164, 0.11, 10.217], [6.742, 6.724, 6.733], [9.913, 8.779, 6.665], [4.023, 2.496, 8.049], [3.171, 0.91, 10.044], [1.446, 2.756, 10.032], [9.074, -0.109, 11.883], [6.598, 6.116, 13.034], [6.857, 8.356, 6.977], [5.328, 5.216, 11.181], [4.516, 8.376, 13.592], [9.575, 3.612, 9.4], [7.78, 5.174, 10.457], [1.055, 6.288, 7.543], [4.538, 2.935, 12.897], [8.21, 3.581, 10.224], [1.317, 7.613, 8.433], [8.873, 8.781, 11.722], [0.813, 2.128, 5.702], [10.381, 8.282, 11.539], [2.126, 0.716, 7.594], [4.315, -0.066, 12.112], [8.656, 1.56, 13.973], [6.137, 9.443, 5.981], [5.214, 2.359, 11.513], [1.462, 7.106, 9.932], [4.123, 8.799, 12.08], [1.154, 1.178, 12.096], [8.405, 2.495, 11.43], [5.452, 5.758, 7.104], [8.386, 1.214, 12.445], [3.242, 7.932, 6.312], [4.287, 6.706, 6.497], [5.205, 8.3, 10.939], [4.372, 2.923, 6.506], [5.309, 5.519, 8.71], [2.216, 1.782, 11.026], [8.069, 8.012, 12.901], [9.902, -0.492, 18.851], [6.672, 7.746, 19.806], [3.114, 2.764, 21.92], [4.865, 4.178, 22.406], [6.771, 1.586, 14.796], [10.058, 7.857, 19.714], [4.864, 9.425, 22.419], [6.619, 5.29, 22.126], [2.865, 2.623, 19.738], [10.113, 2.76, 21.924], [1.364, 4.175, 22.406], [3.0, 7.536, 19.795], [2.075, 1.304, 14.603], [3.114, 0.038, 22.123], [10.154, 3.111, 19.634], [4.863, 8.051, 23.891], [1.413, -0.257, 18.503], [8.36, 2.803, 23.879], [1.374, 6.543, 17.428], [8.356, 6.803, 19.859], [10.115, 1.509, 23.508], [3.114, 8.012, 21.936], [4.861, 2.806, 23.877], [1.366, 9.424, 22.419], [6.524, 3.719, 18.187], [10.301, 7.618, 17.789], [4.892, 3.716, 20.275], [0.246, 5.38, 14.115], [3.496, 3.415, 18.125], [8.366, 4.176, 22.409], [1.364, 5.61, 23.937], [8.597, 1.361, 19.683], [4.865, 0.367, 23.936], [6.612, 2.766, 21.922], [6.612, 8.013, 21.936], [1.184, 6.673, 19.816], [8.166, 9.483, 20.232], [1.365, 0.366, 23.938], [1.367, 2.804, 23.877], [7.907, 6.515, 16.307], [3.115, 6.757, 23.515], [4.81, 9.158, 20.078], [8.37, 5.61, 23.94], [10.114, 0.033, 22.128], [6.617, 0.038, 22.126], [3.156, 6.07, 18.3], [4.877, 4.456, 13.287], [1.024, 1.699, 19.153], [2.452, 8.464, 18.103], [10.116, 5.288, 22.122], [10.113, 8.009, 21.934], [4.864, 5.611, 23.935], [4.765, 4.913, 18.537], [8.363, 9.423, 22.421], [6.615, 1.514, 23.506], [6.667, 7.984, 17.816], [6.824, 2.652, 19.844], [1.388, 3.906, 20.324], [3.237, 0.605, 19.204], [3.115, 1.514, 23.505], [5.068, 6.525, 19.874], [3.113, 5.29, 22.121], [3.096, 9.701, 14.959], [1.303, 6.279, 15.465], [7.616, 4.527, 16.633], [8.365, 0.364, 23.941], [10.116, 6.756, 23.515], [1.365, 8.051, 23.891], [6.616, 6.759, 23.517], [4.849, 9.985, 17.514], [8.36, 8.05, 23.893], [8.398, 3.891, 20.325], [5.694, -0.209, 16.51], [1.557, 0.114, 16.548], [5.87, 5.84, 17.039], [10.1, 4.157, 17.056], [5.66, 5.312, 12.52], [0.767, 3.472, 13.647], [8.858, 0.02, 19.564], [0.616, 4.606, 17.817], [1.417, 9.188, 20.31], [6.816, 6.901, 17.014], [6.954, 3.435, 15.208], [6.689, 0.716, 16.563], [5.478, 9.764, 15.229], [7.886, 6.645, 13.134], [4.885, 1.974, 14.103], [2.247, 0.179, 15.419], [4.331, 9.277, 14.626], [1.2, 6.234, 12.512], [8.933, 5.872, 13.456], [9.146, 3.4, 17.736]]}, "notes_on_the_results": {"known_limit": "The melt's height was fixed by an assumed volume for each oxide, mostly near its crystal's, so the added thickness largely repeats that input, and says little about which volumes suit a glass. Also, the blank's own HfO₂ opens about two Si–O–Si bridges a cell, and leaves about four more oxygens on one Si, so a gain in bridges against the blank needn't mean that a layer makes any. "}, "run_times": ["melt and quench of 2 cells with the learned potential PET-MAD, 64 runs (164 atoms): 2,351 to 4,803 s each on 4 vCPUs (AMD EPYC, Intel Xeon).", "r²SCAN relaxation, 128 runs (164 atoms): 96 to 655 s each on 16 vCPUs (AMD EPYC, Intel Xeon).", "HSE06 single point, 4 runs (164 atoms): 414 to 902 s each on 16 vCPUs (AMD EPYC, Intel Xeon)."]}